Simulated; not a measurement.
{"formula": "GaAl3As4", "space_group": "P-43m", "property": "orbital make-up of the electronic states", "method": {"name": "r²SCAN, with Löwdin's projections of the states", "program": "our DFT code", "known_error": "In our tests on 61 crystals, our DFT code and VASP agreed within 0.05 eV on a centre and 1 point on a share nine times in ten, but another choice of orbitals often changes a share by 10 to 60% of itself, and typically moves a centre by 0.1 eV, or by 0.3 for an early metal's d and 0.7 for a metal's p."}, "notes": ["Our DFT code projects the states on free atoms' orbitals, made orthogonal by Löwdin's method, and our own script averages over energy, so counts and shares are approximate.", "A shell's centre is the mean energy of the middle 80% of its filled states, over all its element's atoms, and its marks are the means around their 10% and 90% points. Its count includes its share of the bonds, so a formally empty shell has one too.", "Energies are from the valence-band top, and states are counted down to −17 eV. A shell may have gaps between its marks, so its centre is a mean and needn't be a level. Weight in a distant band can pull a mark far out, and the centre too.", "The shares of the highest filled and the lowest empty state are means over any states that are degenerate with them. Those within 0.3 eV can differ, since a flatter band nearby can outweigh that state.", "The rest of the states lies in shells that aren't named, such as most elements' outer s, or in no orbital, as between the atoms.", "The remaining notes are on the crystal's structure and ground state.", "The gap in r²SCAN is typically 20 to 30% too narrow, by our tests."], "structure": {"cell": {"a": 5.677}, "sites": [["Ga", "1a", 0, 0, 0], ["Al", "3c", 0, 0.5, 0.5], ["As", "4e", 0.2504, 0.2504, 0.2504]], "relaxed_in": "r²SCAN", "starting_structure": "an ordered model of a disordered alloy, made by putting other elements into a structure from the Materials Project or the Crystallography Open Database and relaxing it with the learned potential PET-OMat"}, "values": {"filled_shells": {"Ga 4s": {"electrons_per_atom": 1.1, "centre_eV": -6.67, "lower_mark_eV": -11.6, "upper_mark_eV": -3.8}, "Ga 4p": {"electrons_per_atom": 1.8, "centre_eV": null, "lower_mark_eV": null, "upper_mark_eV": -1.1}, "Al 3p": {"electrons_per_atom": 1.7, "centre_eV": null, "lower_mark_eV": null, "upper_mark_eV": -1.2}, "As 4s": {"electrons_per_atom": 1.4, "centre_eV": -10.78, "lower_mark_eV": -11.7, "upper_mark_eV": -7.3}, "As 4p": {"electrons_per_atom": 3.8, "centre_eV": -2.6, "lower_mark_eV": -5.4, "upper_mark_eV": -0.8}}, "shares_within_0.3_eV_of_the_valence_band_top_percent": {"As 4p": 85, "Al 3p": 8, "Ga 4p": 4, "the rest": 2}, "shares_within_0.3_eV_of_the_conduction_band_bottom_percent": {"Ga 4s": 29, "Al 3p": 21, "As 4s": 18, "As 4p": 16, "Ga 4p": 6, "the rest": 9}, "shares_of_the_highest_filled_state_percent": {"As 4p": 89, "Al 3p": 5, "Ga 4p": 4, "the rest": 2}, "shares_of_the_lowest_empty_state_percent": {"Ga 4s": 38, "As 4s": 25, "Al 3p": 24, "As 4p": 9, "the rest": 4}}, "ground_state": {"method": "r²SCAN", "program": "our DFT code", "energy_above_hull_meV_per_atom": 3, "magnetic_order": "none"}, "notes_on_the_results": {"notes": ["Part of Ga 4p lies far down, among the s bands, which pull its lower mark down to −10.9 eV, and can pull its centre too, which comes out at −4.16 eV, so neither is given as a value.", "Part of Al 3p lies far down, among the s bands, which pull its lower mark down to −11.0 eV, and can pull its centre too, which comes out at −4.37 eV, so neither is given as a value."]}, "run_times": {"this_property": ["Our DFT code, r²SCAN single point with density of states (8 atoms, 5×5×5 k-mesh, 10×10×10 k-mesh for the density of states): 21 s on 4 vCPUs (AMD EPYC)."]}}